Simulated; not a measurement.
{"formula": "Y2HfO5", "space_group": "P2_1/c", "property": "electric field gradients and quadrupole couplings", "method": {"name": "r²SCAN", "program": "dft", "known_error": "In our tests on 74 crystals, 83 quadrupole couplings of various elements lay typically 10% from the measured ones, and within 25% four times in five, though small ones can be far off."}, "notes": ["The gradients are for atoms at rest. Vzz is the tensor's principal value of largest size. A coupling is the size of eQVzz/h, for the isotope's tabulated quadrupole moment Q (Stone, IAEA, INDC(NDS)-0833, 2021). A site's number counts its element's sites in the structure's order.", "Spin–orbit coupling is left out, which can move the gradients at and beside Hf. In our tests it moved some heavy elements' by next to nothing, and Bi's in Bi₂Se₃ by over half.", "The remaining notes are on the crystal's structure and ground state.", "The gap in r²SCAN is typically 20 to 30% too narrow, by our tests."], "caution": "Some of these results are doubtful; see the notes after them.", "structure": {"cell": {"a": 9.519, "b": 7.123, "c": 6.472, "beta": 105.47}, "sites": [["Y", "4e", 0.0273, 0.1262, 0.2415], ["Y", "4e", 0.355, 0.1293, 0.04], ["Hf", "4e", 0.316, 0.6108, 0.06], ["O", "4e", 0.1023, 0.6312, 0.9896], ["O", "4e", 0.1101, 0.1111, 0.9346], ["O", "4e", 0.2806, 0.1012, 0.3458], ["O", "4e", 0.3315, 0.6714, 0.3794], ["O", "4e", 0.4549, 0.1023, 0.743]], "relaxed_in": "r²SCAN", "starting_structure": "a calculated one from the Materials Project"}, "values": {"sites": {"Y1": {"Vzz_1e21_V_per_m2": -8.29, "asymmetry": 0.85}, "Y2": {"Vzz_1e21_V_per_m2": 3.97, "asymmetry": 0.94}, "Hf": {"Vzz_1e21_V_per_m2": 36.8, "asymmetry": 0.74, "isotope": "177Hf", "quadrupole_coupling_size_MHz": 2996, "highest_NQR_line_MHz": 604}, "O1": {"Vzz_1e21_V_per_m2": 1.4, "asymmetry": 0.84, "Vzz_axis": "at 47° to its shortest bond (to Hf)", "isotope": "17O", "quadrupole_coupling_size_MHz": 0.869, "highest_NQR_line_MHz": 0.236}, "O2": {"Vzz_1e21_V_per_m2": 1.03, "asymmetry": 0.39, "Vzz_axis": "at 67° to its shortest bond (to Y)", "isotope": "17O", "quadrupole_coupling_size_MHz": 0.636, "highest_NQR_line_MHz": 0.185}, "O3": {"Vzz_1e21_V_per_m2": -1.03, "asymmetry": 0.87, "Vzz_axis": "at 71° to its shortest bond (to Hf)", "isotope": "17O", "quadrupole_coupling_size_MHz": 0.636, "highest_NQR_line_MHz": 0.172}, "O4": {"Vzz_1e21_V_per_m2": -1.75, "asymmetry": 0.57, "Vzz_axis": "at 58° to its shortest bond (to Hf)", "isotope": "17O", "quadrupole_coupling_size_MHz": 1.08, "highest_NQR_line_MHz": 0.307}, "O5": {"Vzz_1e21_V_per_m2": -2.59, "asymmetry": 0.49, "Vzz_axis": "at 89° to its shortest bond (to Hf)", "isotope": "17O", "quadrupole_coupling_size_MHz": 1.6, "highest_NQR_line_MHz": 0.461}}}, "ground_state": {"method": "r²SCAN", "program": "dft", "energy_above_hull_meV_per_atom": 97, "magnetic_order": "none"}, "notes_on_the_results": {"notes": ["By Löwdin's projections, O1's p orbital along the axis of Vzz holds 1.64 electrons, and the two across it 1.67 each on average; O4's p orbital along the axis of Vzz holds 1.69 electrons, and the two across it 1.65 each on average; O5's p orbital along the axis of Vzz holds 1.71 electrons, and the two across it 1.67 each on average. These counts move charge from anions to cations, so they compare only between sites with like neighbours, and to about 0.03 electron. In our tests an imbalance of under 0.2 electron followed the gradient poorly.", "Where the asymmetry is near 1, Vzz's sign and axis say little.", "The remaining notes are on the crystal's structure and ground state.", "Another structure of this formula, one from the Materials Project in space group Pnma, lies 65 meV per atom below the crystal."]}, "run_times": {"this_property": ["r²SCAN single point with electric field gradients (32 atoms, 90 k-points): 10 s on 16 vCPUs (AMD EPYC).", "r²SCAN single point (32 atoms, 90 k-points): 48 s on 16 vCPUs (Intel Xeon).", "Together these used 15 vCPU-minutes."]}}